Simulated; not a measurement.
{"material": "In(101) on Si-ended V₃Si(111) (A15 structure)", "family": "metal films on silicides and a germanide", "design": {"metal": "In(101)", "substrate": "V3Si(111):Si"}, "interface": "In(101) on Si-ended V₃Si(111) (A15 structure)", "metal_structure": "body-centred tetragonal", "model": "A clean film on a clean face, at 0 K. It is strained to a common cell with at least six of its atoms to a layer, and never to a smaller one or a multiple of that, even where the two lattices match, so it usually meets the face at many different sites. The work of adhesion is the work to part them, or twice the metal's surface energy if that is less. The contact angle follows from it by the Young–Dupré equation.", "method": "r²SCAN+rVV10 with PAW at 450 eV, in the DFT code. The learned potential PET-MAD searched for the face's reconstruction and the film's placing, and DFT relaxed the lowest that it found, with the ceramic's lower half held and the film's outer layers rigid. There is no dipole correction. Each material's crystal and surface energy, and an insulator's band edges, were calculated once beforehand, and aren't among this design's timed runs.", "check_against_measurements": {"summary": "No measurement of wetting was found for these crystals, so the values are unchecked. On insulating oxides and halides, the same method's changes were 0.73 J/m² off, against 0.84 for predicting none.", "properties": {}}, "known_limit": "The work to part is the strained film's, while the metal's surface energy is the unstrained one. The contact angle, the cap on the work of adhesion and any interface energy therefore mix the two, and may be biased where the strain changes the film's area by over 5%, as it does in this cell. The size of that bias wasn't calculated.", "warnings": ["This face's ending names its highest atoms, or an ionic crystal's highest cation, which needn't make up its whole outer plane."], "caution": "Some of these results are doubtful; see the notes after them.", "work_of_adhesion_J_per_m2": 1.03, "work_to_part_J_per_m2": 2.23, "work_to_part_before_sides_relax_J_per_m2": 2.68, "work_to_part_by_PET_MAD_J_per_m2": 1.93, "given_back_as_sides_relax_J_per_m2": {"film": 0.37, "ceramic": 0.08}, "contact_angle_degrees": 0, "metal_surface_energy_J_per_m2": 0.52, "ceramic_surface_energy_mean_of_both_faces_J_per_m2": 2.97, "first_layer_above_highest_ceramic_atom_angstrom": 1.8, "first_layer_to_nearest_ceramic_atom": {"In–V": {"least_angstrom": 2.83, "mean_angstrom": 3.04, "film_atoms": 13, "film_atoms_near_the_least": 12, "near_means_within_angstrom": 0.35}, "In–Si": {"least_angstrom": 2.64, "mean_angstrom": 3.11, "film_atoms": 13, "film_atoms_near_the_least": 9, "near_means_within_angstrom": 0.35}}, "in_the_top_angstrom_of_a_cell_of_the_bare_face": "1 Si and 3 V", "area_angstrom2": 113.2, "film_principal_strains": [-0.0176, -0.0665], "angle_as_laid_between_film_shortest_in_plane_bond_and_face_shortest_repeat_degrees": 16.1, "k_mesh": [3, 3, 1], "crystals": ["V₃Si is indexed in Pm-3n, with a = 4.668 Å, as DFT relaxed it. It started from the Crystallography Open Database's entry 2300555, which PET-MAD relaxed first."], "structure_relaxed_by_PET_MAD": {"cell_angstrom": [[0.0, 11.435, 0.0], [-9.903, -5.718, 0.0], [0.0, 0.0, 31.402]], "elements": ["V", "V", "V", "V", "V", "V", "V", "V", "V", "Si", "Si", "Si", "V", "V", "V", "V", "V", "V", "V", "V", "V", "Si", "Si", "Si", "V", "V", "V", "V", "V", "V", "V", "V", "V", "Si", "Si", "Si", "V", "V", "V", "V", "V", "V", "V", "V", "V", "Si", "Si", "Si", "V", "V", "V", "V", "V", "V", "V", "V", "V", "Si", "Si", "Si", "V", "V", "V", "V", "V", "V", "V", "V", "V", "Si", "Si", "Si", "V", "V", "V", "V", "V", "V", "V", "V", "V", "Si", "Si", "Si", "V", "V", "V", "V", "V", "V", "V", "V", "V", "Si", "Si", "Si", "In", "In", "In", "In", "In", "In", "In", "In", "In", "In", "In", "In", "In", "In", "In", "In", "In", "In", "In", "In", "In", "In", "In", "In", "In", "In", "In", "In", "In", "In", "In", "In", "In", "In", "In", "In", "In", "In", "In", "In", "In", "In", "In", "In", "In", "In", "In", "In", "In", "In", "In", "In"], "positions_angstrom": [[-2.715, 3.292, 5.5], [-9.317, 3.292, 5.5], [-6.016, -2.425, 5.5], [-4.793, 1.722, 5.5], [-1.492, 7.439, 5.5], [-8.094, -3.996, 5.5], [-2.391, 0.709, 5.5], [-8.994, 0.709, 5.5], [-5.692, 6.427, 5.5], [-6.601, 0.001, 6.13], [-3.3, 5.719, 6.13], [-9.902, -5.716, 6.13], [-0.932, 2.421, 6.718], [-7.534, 2.421, 6.718], [-4.233, 8.139, 6.718], [-8.232, -2.017, 6.717], [-4.931, 3.701, 6.717], [-1.63, 9.419, 6.717], [-0.738, 5.315, 6.718], [-7.341, 5.315, 6.718], [-4.04, -0.403, 6.718], [-3.301, 1.906, 7.518], [-9.903, 1.906, 7.518], [-6.602, -3.811, 7.518], [-5.765, 1.464, 8.037], [-2.464, 7.182, 8.037], [-9.066, -4.253, 8.037], [-1.686, -0.007, 8.036], [-8.288, -0.007, 8.036], [-4.987, 5.711, 8.036], [-2.452, 4.262, 8.037], [-9.054, 4.262, 8.037], [-5.753, -1.455, 8.037], [-9.903, -1.906, 8.747], [-6.602, 3.812, 8.747], [-3.301, -1.906, 8.747], [-4.146, 0.447, 9.412], [-0.845, 6.164, 9.412], [-7.447, 6.164, 9.412], [-1.615, 1.904, 9.413], [-8.218, 1.904, 9.413], [-4.916, 7.621, 9.413], [-4.142, 3.367, 9.413], [-0.841, 9.084, 9.413], [-7.443, -2.351, 9.413], [-6.602, 0.0, 10.086], [-3.301, 5.718, 10.086], [0.0, 0.0, 10.086], [-9.072, -0.465, 10.76], [-5.777, 5.25, 10.762], [-2.476, -0.461, 10.759], [-1.662, 3.802, 10.755], [-8.258, 3.807, 10.768], [-4.96, -1.903, 10.76], [-9.067, -3.341, 10.754], [-5.771, 2.38, 10.771], [-2.463, 8.097, 10.754], [-3.31, 1.897, 11.463], [0.008, 7.624, 11.456], [-6.604, 7.63, 11.448], [-4.151, 4.259, 12.09], [-0.84, 9.986, 12.101], [-7.433, -1.446, 12.108], [-4.933, 0.014, 12.122], [-1.614, 5.713, 12.08], [-8.223, 5.718, 12.095], [-0.84, 1.446, 12.099], [-7.434, 1.452, 12.126], [-4.138, 7.178, 12.082], [0.018, 3.809, 12.782], [-6.597, 3.81, 12.814], [-3.304, 9.543, 12.779], [-2.388, 3.359, 13.397], [-9.01, 3.35, 13.488], [-5.693, -2.371, 13.456], [-4.984, 1.976, 13.537], [-1.706, 7.677, 13.434], [-8.275, -3.748, 13.489], [-2.512, 0.427, 13.518], [-9.106, 0.398, 13.471], [-5.802, 6.138, 13.441], [-6.602, -0.003, 14.012], [-3.303, 5.716, 13.944], [0.005, 11.434, 13.975], [-0.662, 2.356, 14.794], [-7.347, 2.377, 14.831], [-3.988, 8.048, 14.807], [-8.275, -1.815, 14.84], [-4.968, 4.005, 14.868], [-1.715, 9.637, 14.79], [-0.964, 5.114, 14.803], [-7.484, 5.196, 14.812], [-4.2, -0.604, 14.834], [-3.226, 2.072, 15.227], [-0.045, 7.598, 15.169], [-6.545, -3.796, 15.21], [-1.747, 0.415, 16.68], [-3.08, 3.965, 17.203], [-5.398, 1.304, 16.605], [-8.356, 0.413, 16.724], [-10.092, -1.924, 17.25], [-2.095, 6.898, 16.756], [-5.074, 6.296, 16.997], [-6.63, 3.852, 17.284], [-10.18, 2.408, 18.926], [-3.318, -1.944, 17.304], [-6.18, -1.732, 16.948], [-8.632, 7.044, 16.802], [0.492, 9.796, 16.61], [-2.396, 0.688, 19.566], [-3.702, 3.627, 20.162], [-5.281, 1.101, 19.557], [-8.802, -0.538, 19.69], [-10.563, -2.805, 20.252], [-4.792, 6.851, 20.022], [-6.643, 4.557, 20.1], [-7.814, 1.968, 20.73], [-1.897, 6.028, 20.268], [-6.011, 9.725, 20.165], [-7.843, 7.405, 19.658], [-9.705, 5.049, 20.33], [-2.893, 9.233, 20.246], [-0.076, -0.077, 23.203], [-0.838, 3.001, 23.203], [-3.124, 0.802, 23.203], [-5.409, -1.397, 23.203], [-7.694, -3.596, 23.203], [-1.6, 6.08, 23.203], [-3.885, 3.881, 23.203], [-6.171, 1.682, 23.203], [-8.456, -0.517, 23.203], [-2.362, 9.159, 23.203], [-4.647, 6.96, 23.203], [-6.932, 4.761, 23.203], [-9.218, 2.562, 23.203], [-1.519, 1.199, 25.902], [-2.28, 4.278, 25.902], [-4.566, 2.079, 25.902], [-6.851, -0.12, 25.902], [-9.137, -2.319, 25.902], [-3.042, 7.357, 25.902], [-5.328, 5.158, 25.902], [-7.613, 2.959, 25.902], [0.005, 6.477, 25.902], [-3.804, -1.0, 25.902], [-6.089, -3.199, 25.902], [-8.375, 6.037, 25.902], [-0.757, 9.556, 25.902]]}, "structure_relaxed_by_DFT": {"cell_angstrom": [[0.0, 11.435, 0.0], [-9.903, -5.718, 0.0], [0.0, 0.0, 31.402]], "elements": ["V", "V", "V", "V", "V", "V", "V", "V", "V", "Si", "Si", "Si", "V", "V", "V", "V", "V", "V", "V", "V", "V", "Si", "Si", "Si", "V", "V", "V", "V", "V", "V", "V", "V", "V", "Si", "Si", "Si", "V", "V", "V", "V", "V", "V", "V", "V", "V", "Si", "Si", "Si", "V", "V", "V", "V", "V", "V", "V", "V", "V", "Si", "Si", "Si", "V", "V", "V", "V", "V", "V", "V", "V", "V", "Si", "Si", "Si", "V", "V", "V", "V", "V", "V", "V", "V", "V", "Si", "Si", "Si", "V", "V", "V", "V", "V", "V", "V", "V", "V", "Si", "Si", "Si", "In", "In", "In", "In", "In", "In", "In", "In", "In", "In", "In", "In", "In", "In", "In", "In", "In", "In", "In", "In", "In", "In", "In", "In", "In", "In", "In", "In", "In", "In", "In", "In", "In", "In", "In", "In", "In", "In", "In", "In", "In", "In", "In", "In", "In", "In", "In", "In", "In", "In", "In", "In"], "positions_angstrom": [[-2.715, 3.292, 5.5], [-9.317, 3.292, 5.5], [-6.016, -2.425, 5.5], [-4.793, 1.722, 5.5], [-1.492, 7.439, 5.5], [-8.094, -3.996, 5.5], [-2.391, 0.709, 5.5], [-8.994, 0.709, 5.5], [-5.692, 6.427, 5.5], [-6.601, 0.001, 6.13], [-3.3, 5.719, 6.13], [-9.902, -5.716, 6.13], [-0.932, 2.421, 6.718], [-7.534, 2.421, 6.718], [-4.233, 8.139, 6.718], [-8.232, -2.017, 6.717], [-4.931, 3.701, 6.717], [-1.63, 9.419, 6.717], [-0.738, 5.315, 6.718], [-7.341, 5.315, 6.718], [-4.04, -0.403, 6.718], [-3.301, 1.906, 7.518], [-9.903, 1.906, 7.518], [-6.602, -3.811, 7.518], [-5.765, 1.464, 8.037], [-2.464, 7.182, 8.037], [-9.066, -4.253, 8.037], [-1.686, -0.007, 8.036], [-8.288, -0.007, 8.036], [-4.987, 5.711, 8.036], [-2.452, 4.262, 8.037], [-9.054, 4.262, 8.037], [-5.753, -1.455, 8.037], [-9.903, -1.906, 8.747], [-6.602, 3.812, 8.747], [-3.301, -1.906, 8.747], [-4.146, 0.447, 9.412], [-0.845, 6.164, 9.412], [-7.447, 6.164, 9.412], [-1.615, 1.904, 9.413], [-8.218, 1.904, 9.413], [-4.916, 7.621, 9.413], [-4.142, 3.367, 9.413], [-0.841, 9.084, 9.413], [-7.443, -2.351, 9.413], [-6.602, 0.0, 10.086], [-3.301, 5.718, 10.086], [0.0, 0.0, 10.086], [-9.058, -0.456, 10.763], [-5.76, 5.26, 10.766], [-2.462, -0.454, 10.764], [-1.68, 3.812, 10.763], [-8.279, 3.812, 10.769], [-4.978, -1.901, 10.762], [-9.063, -3.362, 10.759], [-5.767, 2.356, 10.771], [-2.465, 8.073, 10.763], [-3.305, 1.9, 11.431], [0.004, 7.618, 11.433], [-6.6, 7.626, 11.425], [-4.16, 4.251, 12.081], [-0.854, 9.969, 12.086], [-7.454, -1.458, 12.091], [-4.911, -0.005, 12.098], [-1.607, 5.701, 12.083], [-8.208, 5.705, 12.084], [-0.843, 1.465, 12.082], [-7.438, 1.468, 12.104], [-4.138, 7.189, 12.083], [0.007, 3.802, 12.725], [-6.601, 3.808, 12.75], [-3.305, 9.534, 12.733], [-2.394, 3.355, 13.423], [-9.014, 3.367, 13.478], [-5.701, -2.354, 13.465], [-5.007, 1.962, 13.49], [-1.727, 7.661, 13.443], [-8.308, -3.771, 13.464], [-2.493, 0.403, 13.482], [-9.087, 0.377, 13.468], [-5.784, 6.116, 13.447], [-6.599, -0.006, 13.961], [-3.308, 5.709, 13.942], [0.002, 11.429, 13.938], [-0.679, 2.348, 14.755], [-7.329, 2.37, 14.78], [-4.033, 8.078, 14.763], [-8.284, -1.844, 14.763], [-4.979, 3.958, 14.8], [-1.71, 9.635, 14.753], [-0.944, 5.101, 14.752], [-7.475, 5.182, 14.772], [-4.187, -0.567, 14.779], [-3.27, 1.98, 15.204], [-0.033, 7.597, 15.152], [-6.585, -3.824, 15.184], [-1.723, 0.408, 16.663], [-2.992, 3.935, 17.064], [-5.401, 1.28, 16.642], [-8.333, 0.361, 16.608], [-10.038, -1.942, 17.19], [-2.152, 6.891, 16.598], [-5.083, 6.232, 16.898], [-6.601, 3.805, 17.254], [-10.301, 2.4, 18.78], [-3.286, -1.947, 17.275], [-6.099, -1.718, 16.735], [-8.625, 7.021, 16.795], [0.534, 9.795, 16.556], [-2.327, 0.704, 19.574], [-3.631, 3.677, 20.094], [-5.255, 1.184, 19.656], [-8.782, -0.481, 19.498], [-10.545, -2.675, 20.213], [-4.832, 6.853, 19.966], [-6.568, 4.489, 20.052], [-7.92, 1.963, 20.655], [-1.894, 6.097, 20.266], [-6.066, 9.722, 20.07], [-7.915, 7.345, 19.726], [-9.672, 4.881, 20.309], [-2.975, 9.268, 20.232], [-0.079, -0.066, 23.109], [-0.84, 3.013, 23.109], [-3.126, 0.814, 23.109], [-5.411, -1.385, 23.109], [-7.696, -3.584, 23.109], [-1.602, 6.092, 23.109], [-3.888, 3.893, 23.109], [-6.173, 1.694, 23.109], [-8.458, -0.505, 23.109], [-2.364, 9.171, 23.109], [-4.649, 6.972, 23.109], [-6.935, 4.772, 23.109], [-9.22, 2.573, 23.109], [-1.521, 1.211, 25.808], [-2.283, 4.29, 25.808], [-4.568, 2.091, 25.808], [-6.853, -0.108, 25.808], [-9.139, -2.307, 25.808], [-3.044, 7.369, 25.808], [-5.33, 5.17, 25.808], [-7.615, 2.97, 25.808], [0.003, 6.489, 25.808], [-3.806, -0.988, 25.808], [-6.092, -3.187, 25.808], [-8.377, 6.049, 25.808], [-0.759, 9.568, 25.808]]}, "work_of_adhesion_is_capped": "The calculated work to part is larger than the metal's own work of cohesion, so the work of adhesion is the latter. The work to part is the interface's, and a margin of under about 0.1 J/m² doesn't settle which would break first.", "notes_on_the_results": {"warnings": ["The first layer's atoms have moved sideways against one another by 1.2 Å in rms, so that layer has turned or rearranged under the rest of the film, and the results are for that structure. In PET-MAD this placing takes 1.93 J/m² to part, against a median of 1.92 for all 16."]}, "run_times": ["search of a film's placings with PET-MAD (148 atoms): 183 s on 16 vCPUs (Intel Xeon).", "r²SCAN+rVV10 relaxation of a slab, 6 runs (52 to 148 atoms): 47 to 913 s each on 16 vCPUs (AMD EPYC, Intel Xeon)."]}